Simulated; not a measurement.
{"formula": "LaAs2", "space_group": "Cmce", "property": "relaxed structure and formation energy", "method": {"name": "r²SCAN+rVV10", "program": "dft"}, "notes": ["A learned potential took the relaxation's first steps, and DFT finished it. No distortion of lower symmetry was looked for, except any that an order of spins or orbitals brings, so the crystal may be unstable against one.", "The hull is built from a list of measured and predicted phases of these elements, in the same method. Most of those were relaxed by a learned potential and then loosely by DFT, which in a few left the potential's cell as it was.", "The states at the Fermi level are averaged over about 0.1 eV.", "A label such as As1 counts that element's sites, in the structure's order.", "The formation energy is relative to double hcp La and grey As."], "structure": {"cell": {"a": 5.875, "b": 5.718, "c": 17.74}, "sites": [["La", "8f", 0, 0.1251, 0.1109], ["As", "8e", 0.25, 0.3634, 0.25], ["As", "8f", 0, 0.1186, 0.444]], "relaxed_in": "r²SCAN+rVV10", "before_relaxation": {"source": "a guess, made by putting other elements into another crystal's structure, and relaxing or resizing it with learned potentials", "space_group": "Cmce", "cell": {"a": 5.936, "b": 5.768, "c": 17.557}, "sites": [["La", "8f", 0, 0.1317, 0.1116], ["As", "8e", 0.25, 0.3671, 0.25], ["As", "8f", 0, 0.1201, 0.4435]]}}, "values": {"formation_energy_eV_per_atom": -1.188, "energy_above_hull_meV_per_atom": 65, "cohesive_energy_eV_per_atom": 4.64, "band_gap_eV": 0.0, "states_at_fermi_level_per_eV_per_atom": 0.36, "unenhanced_sommerfeld_coefficient_mJ_per_K2_per_mol_of_atoms": 0.86, "density_g_per_cm3": 6.44, "volume_Å3_per_atom": 24.83, "magnetic_order": "none", "dimensions_of_bonding": 3, "is_polar": false, "nearest_neighbours_Å": {"As–As": 2.4, "La–As": 2.99}, "neighbours": {"La": "9 As at 2.99 to 3.30 Å", "As1": "4 As (2 at 2.86 and 2 at 2.94 Å) and 4 La (2 at 3.18 and 2 at 3.24 Å)", "As2": "1 As at 2.40 Å and 5 La at 2.99 to 3.30 Å"}, "lowest_mixture_of_other_formulas": [{"formula": "LaAs", "space_group": "Fm-3m", "share_of_atoms": 0.667, "formation_energy_eV_per_atom": -1.834, "structure_is_from": "the Materials Project"}, {"formula": "As", "share_of_atoms": 0.333}], "energy_above_that_mixture_meV_per_atom": 35}, "measured": ["Measured on LaAs2 (high-temperature LaAs2 type (above 750 C), C2/c): density 6.389 g/cm³ (B2/b setting, gamma = 135.16 deg, X-ray diffraction).", "Measured on LaAs2 (Cc): volume 24.90 Å³/atom (295 K, diffraction)."], "notes_on_the_results": {"notes": ["Through its 9 As, La shares faces with 4 La, edges with 8 La, and corners with 4 La.", "The crystal lies 65 meV per atom above another structure of this formula, one from the Materials Project in space group P2_1/c. That structure has a formation energy of −1.253 eV per atom and 25.1 Å³ per atom, and is listed with 12 atoms in its primitive cell. On its own mesh of k-points, that structure's gap is 0.4 eV in r²SCAN+rVV10 (a full calculation, which looks between those k-points, may find it up to 1 eV narrower, or closed). The Materials Project or the COD lists a sample in that space group.", "The relaxed crystal is itself among the listed phases, one built by analogy with a form of LaSb₂.", "No lower state came from starting with parallel spins."], "on_the_method": {"known_error": "On compounds with a large volume per atom in our tests, it missed measured formation enthalpies by 0.06 eV per atom and volumes by 1.7% on average. Its competing phases and elements may have used any of our builds. Put on one zero, their energies agreed within 0.13 meV per atom in nine of ten, but about one magnetic run in fifty ended in another state."}}, "run_times": {"relaxation_and_ground_state": ["The learned potential PET-MAD, first guess at the structure, which DFT may not use (12 atoms): 14 s on 4 vCPUs (Intel Xeon).", "r²SCAN+rVV10 single point, 2 runs (12 atoms): 9 s (96 k-points, light settings) and 17 s (32 k-points, spin-polarised) on 4 vCPUs (AMD EPYC).", "r²SCAN+rVV10 single point, 3 runs (12 atoms): from 6 s (96 k-points, spin-polarised, light settings) to 8 s (288 k-points) on 16 vCPUs, summing to 22 s.", "r²SCAN+rVV10 relaxation, 2 runs (12 atoms): 12 s (288 k-points, 5 steps) and 39 s (196 k-points, 6 steps) on 16 vCPUs.", "r²SCAN+rVV10 single point with band energies (12 atoms, 196 k-points, bands at 162 k-points): 28 s on 16 vCPUs (Intel Xeon).", "Together these used 30 vCPU-minutes."]}}